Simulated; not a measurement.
{"formula": "Tl2PaTaO8", "space_group": "Cmmm", "property": "relaxed structure and formation energy", "method": {"name": "r²SCAN", "program": "dft", "known_error": "On compounds of Pa to Cm in our tests, with or without rVV10, it missed over 50 measured formation enthalpies by 0.07 to 0.08 eV per atom and 147 volumes by 2.2% on average. Its competing phases and elements may have used any of our builds. Put on one zero, their energies agreed within 0.13 meV per atom in nine of ten, but about one magnetic run in fifty ended in another state."}, "notes": ["A learned potential took the relaxation's first steps, and DFT finished it. No distortion of lower symmetry was looked for, except any that an order of spins or orbitals brings, so the crystal may be unstable against one.", "The values with spin–orbit coupling rest on a further run, with no atom moved. All the others leave it out. With Pa to Cm we haven't tested the coupling's effect on the formation energy against measurement, and it can differ much between functionals and between programs.", "The hull is built from a list of measured and predicted phases of these elements, in the same method. Most of those were relaxed by a learned potential and then loosely by DFT, which in a few left the potential's cell as it was.", "In our tests the cohesive energies of 22 transition metals missed by 0.4 eV per atom on average, and a compound carries its elements' errors in proportion.", "In our tests the cohesive energies of Th to Cm missed by up to 1 eV per atom.", "Without spin–orbit coupling, which lowers free atoms of Tl, Pb, Bi and Po, the cohesive energy is too high.", "A label such as O1 counts that element's sites, in the structure's order.", "Our list of phases has no other structure of this formula, so none was compared.", "Few compounds of Pa have been made, so a missing competing phase is likelier than usual.", "Protactinium has no stable isotope, so this crystal is radioactive.", "Where empty 5f levels set the gap, that in r²SCAN can be far narrower than a hybrid functional's, and we haven't tested it against measurement.", "With spin–orbit coupling a gap in r²SCAN is usually too narrow, so it needn't be nearer the real one than the gap without."], "structure": {"cell": {"a": 6.999, "b": 7.196, "c": 6.723}, "sites": [["Tl", "4k", 0, 0, 0.2601], ["Pa", "2b", 0.5, 0, 0], ["Ta", "2c", 0.5, 0, 0.5], ["O", "4g", 0.1994, 0, 0], ["O", "4h", 0.2164, 0, 0.5], ["O", "8n", 0, 0.3223, 0.2707]], "relaxed_in": "r²SCAN", "before_relaxation": {"source": "a calculated one from the Alexandria database", "space_group": "Cmmm", "cell": {"a": 7.09, "b": 7.332, "c": 6.748}, "sites": [["Tl", "4k", 0, 0, 0.2593], ["Pa", "2b", 0.5, 0, 0], ["Ta", "2c", 0.5, 0, 0.5], ["O", "4g", 0.2006, 0, 0], ["O", "4h", 0.2169, 0, 0.5], ["O", "8n", 0, 0.3245, 0.2694]]}}, "values": {"formation_energy_eV_per_atom": -2.321, "energy_above_hull_meV_per_atom": 43, "cohesive_energy_eV_per_atom": 5.76, "band_gap_eV": 2.08, "gap_is_direct": true, "least_direct_gap_eV": 2.08, "density_g_per_cm3": 9.31, "volume_Å3_per_atom": 14.11, "magnetic_order": "none", "formation_energy_with_spin_orbit_eV_per_atom": -2.31, "band_gap_with_spin_orbit_eV": 1.95, "least_direct_gap_with_spin_orbit_eV": 1.95, "dimensions_of_bonding": 3, "is_polar": false, "nearest_neighbours_Å": {"Ta–O": 1.98, "Pa–O": 2.1, "Tl–O": 2.21}, "neighbours": {"Tl": "6 O (2 at 2.21, 2 at 2.24 and 2 at 2.32 Å) [TlO₆ octahedron, angles 77 to 98°]", "Pa": "6 O (2 at 2.10 and 4 at 2.22 Å) [PaO₆ octahedron, angles 70 to 110°]", "Ta": "6 O (2 at 1.98 and 4 at 2.00 Å) [TaO₆ octahedron, angles 79 to 101°]", "O1": "1 Pa at 2.10 Å and 2 Tl at 2.24 Å", "O2": "1 Ta at 1.98 Å and 2 Tl at 2.21 Å", "O3": "1 Ta at 2.00 Å, 1 Pa at 2.22 Å and 1 Tl at 2.32 Å"}, "shortest_distances_of_other_pairs_Å": {"Tl–Tl": 3.23, "Pa–Ta": 3.36, "Tl–Ta": 3.85, "Tl–Pa": 3.91}, "lowest_mixture_of_other_formulas": [{"formula": "TlTaO4", "space_group": "P2/c", "share_of_atoms": 0.5, "formation_energy_eV_per_atom": -2.156, "structure_is_by_analogy": true}, {"formula": "Pa2O5", "space_group": "R-3m", "share_of_atoms": 0.292, "formation_energy_eV_per_atom": -3.848, "structure_is_from": "our own calculations"}, {"formula": "Tl2O3", "space_group": "Ia-3", "share_of_atoms": 0.208, "formation_energy_eV_per_atom": -0.783, "structure_is_from": "the Materials Project"}], "energy_above_that_mixture_meV_per_atom": 43}, "notes_on_the_results": {"notes": ["Through its 6 O, Tl shares edges with 2 Tl, and corners with 4 Pa and 4 Ta. Through its 6 O, Pa shares edges with 2 Ta, and corners with 8 Tl. Through its 6 O, Ta shares edges with 2 Pa, and corners with 8 Tl.", "The formation energy is relative to hcp Tl, tetragonal Pa, bcc Ta and O₂ molecules.", "No moments survive from a start with parallel spins.", "The band gap is direct, at Γ."]}, "run_times": {"relaxation_and_ground_state": ["The learned potential PET-MAD, first guess at the structure, which DFT may not use (12 atoms): 13 s on 4 vCPUs (AMD EPYC).", "r²SCAN single point, 3 runs (12 atoms): from 10 s (32 k-points) to 22 s (216 k-points) on 4 vCPUs (Intel Xeon), summing to 50 s.", "r²SCAN relaxation (12 atoms, 72 k-points, 6 steps): 26 s on 4 vCPUs (Intel Xeon).", "r²SCAN single point with band energies, 2 runs (12 atoms, 72 k-points): 13 s (bands at 9 k-points) and 15 s (bands at 79 k-points) on 4 vCPUs (Intel Xeon).", "r²SCAN+SOC single point with band energies, 2 runs (12 atoms, 32 k-points): 7 s (with a search for the band edges over many further k-points) and 16 s (bands at 11 k-points) on 16 vCPUs (Intel Xeon).", "Together these used 14 vCPU-minutes."]}}